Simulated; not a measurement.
{"formula": "URh3B", "space_group": "Pm-3m", "property": "relaxed structure and formation energy", "method": {"name": "r²SCAN", "program": "dft", "known_error": "On compounds of Pa to Cm in our tests, with or without rVV10, it missed over 50 measured formation enthalpies by 0.07 to 0.08 eV per atom and 147 volumes by 2.2% on average."}, "notes": ["A learned potential took the relaxation's first steps, and DFT finished it. No distortion of lower symmetry was looked for, except any that an order of spins or orbitals brings, so the crystal may be unstable against one.", "The values with spin–orbit coupling rest on a further run, with no atom moved and the spins started along c. All the others leave it out. With Pa to Cm we haven't tested the coupling's effect on the formation energy, which can differ much between functionals.", "The hull is built from a list of measured and predicted phases of these elements, in the same method. Most of those were relaxed by a learned potential and then loosely by DFT, which in a few left the potential's cell as it was.", "In our tests the cohesive energies of 22 transition metals missed by 0.4 eV per atom on average, and a compound carries its elements' errors in proportion.", "In our tests the cohesive energies of Th to Cm missed by up to 1 eV per atom.", "The states at the Fermi level are averaged over about 0.1 eV.", "Our list of phases has no other structure of this formula, so none was compared.", "A partly filled 5f shell has several states in r²SCAN, and a calculation can end in one that is up to 0.1 eV per atom above the lowest, with another gap and another ranking of the magnetic orders. In our tests, r²SCAN's volumes for metals with moments on uranium ran from 4% too small to 7% too large.", "The moments on uranium are the spins alone, without the orbital moment, which opposes the spin and is usually as large or larger. The real moments on uranium, and their order, may be quite different, and in many such metals they vanish.", "Uranium has no stable isotope, so this crystal is radioactive.", "DFT can miss strong correlation in the 5f bands of uranium, so the real states at the Fermi level may be quite different.", "r²SCAN can give a metal moments that are too large, or that the real one lacks, and can choose the wrong order."], "structure": {"cell": {"a": 4.206}, "sites": [["U", "1a", 0, 0, 0], ["Rh", "3c", 0, 0.5, 0.5], ["B", "1b", 0.5, 0.5, 0.5]], "relaxed_in": "r²SCAN", "before_relaxation": {"source": "a calculated one from the Materials Project", "space_group": "Pm-3m", "cell": {"a": 4.234}, "sites": [["U", "1a", 0, 0, 0], ["Rh", "3c", 0, 0.5, 0.5], ["B", "1b", 0.5, 0.5, 0.5]]}}, "values": {"formation_energy_eV_per_atom": -0.685, "energy_above_hull_meV_per_atom": 12, "cohesive_energy_eV_per_atom": 6.28, "band_gap_eV": 0.0, "states_at_fermi_level_per_eV_per_atom": 0.77, "unenhanced_sommerfeld_coefficient_mJ_per_K2_per_mol_of_atoms": 1.83, "density_g_per_cm3": 12.44, "volume_Å3_per_atom": 14.88, "magnetic_order": "ferromagnetic", "kind_of_order_is_decided_in_this_method": true, "net_moment_μB_per_formula_unit": 2.13, "formation_energy_with_spin_orbit_eV_per_atom": -0.699, "band_gap_with_spin_orbit_eV": 0.0, "states_at_fermi_level_with_spin_orbit_per_eV_per_atom": 0.81, "dimensions_of_bonding": 3, "is_polar": false, "nearest_neighbours_Å": {"Rh–B": 2.1, "U–Rh": 2.97}, "neighbours": {"U": "12 Rh at 2.97 Å [cuboctahedron]", "Rh": "2 B at 2.10 Å (180° apart), 4 U at 2.97 Å and 8 Rh at 2.97 Å", "B": "6 Rh at 2.10 Å [BRh₆ octahedron]"}, "lowest_mixture_of_other_formulas": [{"formula": "U2Rh6B", "space_group": "Fm-3m", "share_of_atoms": 0.831, "formation_energy_eV_per_atom": -0.739, "structure_is_from": "OQMD"}, {"formula": "RhB", "space_group": "P6_3/mmc", "share_of_atoms": 0.092, "formation_energy_eV_per_atom": -0.435, "structure_is_from": "the Materials Project"}, {"formula": "UB4", "space_group": "P4/mbm", "share_of_atoms": 0.077, "formation_energy_eV_per_atom": -0.564, "structure_is_from": "the Materials Project"}], "energy_above_that_mixture_meV_per_atom": 12}, "notes_on_the_results": {"notes": ["The formation energy is relative to α-U, fcc Rh and α-rhombohedral B.", "The relaxed crystal is itself among the listed phases, one from the Materials Project, and the Materials Project or the COD lists a sample in its space group."]}, "run_times": {"relaxation_and_ground_state": ["r²SCAN single point, 10 runs: from 7 s (5 atoms, 128 k-points, spin-polarised) to 88 s (10 atoms, 432 k-points, spin-polarised, light settings) on 4 vCPUs, summing to 3.9 min.", "r²SCAN single point (20 atoms, 256 k-points, spin-polarised, light settings): 28 s on 16 vCPUs (AMD EPYC).", "r²SCAN relaxation (5 atoms, 500 k-points, spin-polarised, 2 steps): 17 s on 4 vCPUs (AMD EPYC).", "r²SCAN single point with band energies (5 atoms, 1,372 k-points, bands at 118 k-points, spin-polarised): 28 s on 4 vCPUs (AMD EPYC).", "r²SCAN single point with density of states (5 atoms, 256 k-points, 2,048-point k-mesh for the density of states, spin-polarised): 13 s on 4 vCPUs (AMD EPYC).", "r²SCAN+SOC single point with density of states (5 atoms, 256 k-points, 2,048-point k-mesh for the density of states): 47 s on 16 vCPUs (AMD EPYC).", "Together these used 40 vCPU-minutes."]}}